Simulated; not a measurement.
{"formula": "K2Ni3S4", "space_group": "Fddd", "property": "elastic stiffness", "method": {"name": "r²SCAN, from the stresses under strains of about 1% with the atoms relaxed, at 0 K", "program": "dft", "known_error": "In our tests of r²SCAN on semiconductors and insulators without moments, the bulk modulus was typically 6% from the measured one (167 crystals), and the shear modulus 4%, mostly too high (57)."}, "notes": ["The constants are the independent ones, in Voigt's notation, with x along a and y in the plane of a and b.", "The first three moduli are a polycrystal's, as Hill's means of Reuss's and Voigt's bounds, and they give the sound speeds and the Debye temperature. The hydrostatic bulk modulus is a single crystal's, in the limit of zero pressure. The minimum conductivity is Cahill's estimate of what vibrations alone would carry in the same solid fully disordered, at high temperature, and isn't the crystal's.", "An elastically stable crystal can still have unstable vibrations."], "caution": "Some of these results are doubtful; see the notes after them.", "values": {"bulk_modulus_GPa": 31.1, "shear_modulus_GPa": 12.9, "young_modulus_GPa": 34.0, "poisson_ratio": 0.32, "elastically_stable": true, "elastic_constants_GPa": {"C11": 75.2, "C12": 46.7, "C13": 13.6, "C22": 73.2, "C23": 11.9, "C33": 31.5, "C44": 10.7, "C55": 7.5, "C66": 15.9}, "density_g_per_cm3": 3.38, "hydrostatic_bulk_modulus_GPa": 26.1, "bulk_modulus_bounds_GPa": [26.1, 36.0], "shear_modulus_bounds_GPa": [11.8, 14.0], "universal_anisotropy_index": 1.3, "bulk_over_shear_modulus": 2.41, "young_moduli_along_x_y_z_GPa": [44.2, 43.8, 28.8], "linear_compressibilities_along_x_y_z_per_TPa": [4.34, 6.43, 27.4], "longitudinal_sound_speed_km_per_s": 3.78, "transverse_sound_speed_km_per_s": 1.95, "mean_sound_speed_km_per_s": 2.18, "debye_temperature_K": 236, "minimum_lattice_thermal_conductivity_W_per_m_K": 0.56}, "structure": {"origin_choice": 2, "cell": {"a": 5.717, "b": 10.016, "c": 26.219}, "sites": [["K", "16g", 0.125, 0.125, 0.5458], ["Ni", "8a", 0.125, 0.125, 0.125], ["Ni", "16g", 0.125, 0.125, 0.3744], ["S", "32h", 0.121, 0.2912, 0.0699]], "relaxed_in": "r²SCAN", "starting_structure": "a measured one from the Crystallography Open Database"}, "ground_state": {"method": "r²SCAN", "program": "dft", "energy_above_hull_meV_per_atom": 0, "magnetic_order": "none"}, "notes_on_the_results": {"notes": ["The crystal is so anisotropic that its polycrystal's bulk modulus, and what follows from that, is only a rough guide.", "The remaining notes are on the crystal's structure and ground state.", "At its size, the gap in r²SCAN is typically 20 to 40% too narrow, by our tests, and can be under half the real one."]}, "run_times": {"this_property": ["r²SCAN relaxation in a fixed cell for the elastic constants, 7 runs (18 atoms, 160 k-points): from 17 s (2 steps) to 35 s (4 steps) on 16 vCPUs (AMD EPYC), summing to 3.5 min.", "r²SCAN single point for the elastic constants (18 atoms, 160 k-points): 7 s on 16 vCPUs (AMD EPYC).", "Together these used 58 vCPU-minutes."]}}